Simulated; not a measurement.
{"film": "amorphous InGaZnO₄", "defect": "one added H", "method": "Plane-wave PAW DFT in VASP 6.6.1, with the potentials In_d, Ga_d_GW, Zn, O and H, at 450 eV, in a periodic amorphous cell of about 72 metal atoms, made self-consistent at the one k-point (¼, ¼, ¼). Each run begins with a rough one in PBEsol, which in a charged cell gives a BRMIX warning, as it starts from neutral atoms. Every run is a single point at a structure that r²SCAN relaxed in our DFT code, in a cell that a learned potential had quenched. A defect's structure is a minimum from a search about one site. It needn't be the lowest there, nor its charge the stable one. The cell has one defect for about 100 O, and a uniform background cancels any charge. Its O are matched to the perfect film's by the least movement, which also names any vacant site, and a distance from the defect is from the nearest of that site and its H. r²SCAN and LAK are meta-GGAs, and HSE06 is a screened hybrid. A quadrupole coupling, as NMR sees it, is C_Q = eQV_zz/h, where V_zz is the largest principal value in size of the electric field gradient at the nucleus, with the atoms at rest and no spin. η is that tensor's asymmetry, from 0 to 1, and near 1 the sign of C_Q means little. Q is 2.85783 for ²H, −25.58 for ¹⁷O, 772 for ¹¹⁵In, 107 for ⁷¹Ga and 122 for ⁶⁷Zn, in mb (Pyykkö, Mol. Phys. 116, 1328, 2018), the last good to 8%. The cores are frozen, so their polarisation is left out. The atoms described are any H, any hydroxyl's O, the nearest metal to any H on metal and, where electrons are trapped, the nearby metal or pair of metals whose spheres gain most s electrons in r²SCAN. Beside an H, those must also match the metals that hold the electrons in our DFT code. If that leaves no O or no metal, the most changed one is added, which is that within 4 Å whose 1s level the defect moves most, up or down. In, Ga and Zn count as bonded to O within 2.65, 2.35 and 2.5 Å, and to H within 2.45, 2.2 and 2.25, and H to O within 1.3.", "film's_making": "The film is modelled by 8 cubic, periodic and stoichiometric cells of 168 atoms, with no surface and no hydrogen of their own. A learned potential cooled each from a melt, at 10 K/ps from 1,900 to 700 K, at no pressure. r²SCAN relaxed the cells to zero pressure, though a cube keeps a shear stress of about 1 GPa, and aged them: it put a vacancy (neutral, and +2) or a proton at each O, or a hydride beside each metal atom, relaxed, undid that and relaxed again, and kept any form that was over 0.04 eV lower with no O–O or metal–metal bond. A wider search can still find lower ones. A sputtered or ALD film isn't made so, and its structure may differ.", "known_errors": "Against PySCF's r²SCAN with all electrons in 11 small molecules, the gradients at In, Ga and Zn were on average 10 to 12% too small with the usual potentials, and 2 to 4% with semicore ones, which free the next s and p shells. With either they were about 4% too small at O, and 3% too large at H. In four cells of amorphous InGaZnO₄, semicore potentials raised In's by 10%, Ga's by 9% and Zn's by 4%. No value here is corrected for that. In five defects' cells with the usual potentials, a cutoff of 600 eV or four k-points moved an element's in r²SCAN by under 1% on average. No larger cell was tried, and no second code has repeated a film.", "lab_check": "Against seven measured couplings of Zn, Ga and O in crystalline oxides and hydroxides, r²SCAN's median miss was 20%, which misses our bar of 15%, LAK's 20% and HSE06's 18%. r²SCAN's were 20 to 26% too small at three Ga, 43% at the one Zn, and up to 17% too large at three O. With semicore potentials, which we tried afterwards, its median miss was 18%. We found none at In or H, or in a film.", "series": "Quadrupole couplings: added H atoms in amorphous InGaZnO₄", "cell": {"name": "cell 6, site 131", "atoms_with_no_defect": "In24 Ga24 Zn24 O96", "side_Å": 12.75, "film's_density_g/cm³": 5.84}, "charge": "−1", "hydrogen_is": "a hydroxyl", "atoms_within_4_Å_of_the_defect_or_described_below,_by_their_numbers_in_this_cell,_xyz_in_Å": "H 168: 0.00 0.00 0.00; O 131: 0.45 0.73 0.49; O 157: -0.55 -1.46 -0.66; Zn 59: 0.15 2.44 -0.34; O 130: -2.24 0.77 0.80; Zn 65: -0.86 1.29 2.11; In 9: 2.00 -0.17 1.73; O 99: 2.62 -0.71 -0.44; In 11: -2.59 -1.14 0.04; Ga 44: -0.61 -1.32 -2.49; In 18: 1.30 -2.57 -0.45; O 158: 0.08 -0.27 3.03; O 74: -1.36 2.13 -1.89; O 145: 1.25 -2.34 1.76; O 77: 0.37 0.11 -3.26; O 165: -2.59 -0.55 -2.14; Ga 30: -0.30 -2.07 2.72; Zn 51: 2.33 -0.46 -2.53; O 110: -1.90 -2.28 1.79; O 120: -0.63 3.19 1.43; O 80: 1.12 -2.33 -2.57; O 139: 2.86 1.74 1.52; Ga 25: -0.18 1.89 -3.32; O 123: 2.81 1.41 -2.25; Ga 47: 1.21 4.23 -1.56", "about_this_form": ["Its H is bonded as at charge +1, and metals nearby trap the two further electrons. Except in Ga-rich films with no In, such forms nearly always lie over their site's form at +1 in HSE06, even with the Fermi level at the conduction edge.", "The film doesn't go back once this defect is undone, so its changes include a lasting rearrangement."], "nuclei": [{"nucleus": "²H of atom 168", "is": "a hydroxyl's H", "neighbours_(and_how_many_O_each_metal_has)": "nearest O at 0.989 and 1.70 Å; its O has Zn at 1.92 Å (3 O), Zn at 2.15 Å (5 O), In at 2.18 Å (7 O)", "C_Q_MHz": {"r²SCAN": 0.215, "LAK": 0.214, "HSE06": 0.216}, "η": {"r²SCAN": 0.06, "LAK": 0.06, "HSE06": 0.07}}, {"nucleus": "¹⁷O of atom 131", "is": "a hydroxyl's O", "neighbours_(and_how_many_O_each_metal_has)": "Zn at 1.92 Å (3 O), Zn at 2.15 Å (5 O), In at 2.18 Å (7 O); H at 0.989 Å", "from_the_defect_Å": 0.99, "in_the_perfect_film": "Ga at 1.86 Å (5 O), Zn at 1.97 Å (4 O), Zn at 2.14 Å (5 O), In at 2.20 Å (5 O)", "moved_from_there_Å": 2.5, "in_the_perfect_film_in_r²SCAN": {"C_Q_MHz": -2.88, "η": 0.8}, "C_Q_MHz": {"r²SCAN": 5.22, "LAK": 5.26, "HSE06": 5.3}, "η": {"r²SCAN": 0.81, "LAK": 0.92, "HSE06": 0.8}}, {"nucleus": "⁷¹Ga of atom 47", "is": "a metal with a share of the trapped electrons", "neighbours": "O at 1.88, 1.99, 2.09 and 2.11 Å; nearest metal Zn at 2.41 Å", "from_the_defect_Å": 4.67, "in_the_perfect_film": "O at 1.85, 1.86, 1.92, 1.98 and 2.02 Å; nearest metal Zn at 2.93 Å", "moved_from_there_Å": 0.22, "s_electrons_gained_in_r²SCAN": 0.12, "in_the_perfect_film_in_r²SCAN": {"C_Q_MHz": -8.2, "η": 0.46}, "C_Q_MHz": {"r²SCAN": -23.8, "LAK": -25.3, "HSE06": -25.2}, "η": {"r²SCAN": 0.2, "LAK": 0.21, "HSE06": 0.2}}, {"nucleus": "⁶⁷Zn of atom 59", "is": "a metal with a share of the trapped electrons", "neighbours": "O at 1.92, 2.08 and 2.19 Å; nearest metal Ga at 2.41 Å", "from_the_defect_Å": 2.47, "in_the_perfect_film": "O at 1.94, 1.97, 2.00 and 2.07 Å; nearest metal Zn at 2.79 Å", "moved_from_there_Å": 0.95, "s_electrons_gained_in_r²SCAN": 0.1, "in_the_perfect_film_in_r²SCAN": {"C_Q_MHz": 39.7, "η": 0.35}, "C_Q_MHz": {"r²SCAN": -27.8, "LAK": -28.8, "HSE06": -29.6}, "η": {"r²SCAN": 0.46, "LAK": 0.43, "HSE06": 0.43}}], "other_atoms_within_4_Å": {"columns": "the atom (and its neighbours), its distance from the defect in Å, C_Q in MHz in the perfect film in r²SCAN, the same here in r²SCAN, LAK and HSE06, and η here in r²SCAN", "rows": ["O 157 (In2Ga) 1.70 3.96 3.26 3.01 3.51 0.44", "O 130 (InGaZn, was InGaZn2) 2.51 -3.34 2.37 -2.12 2.60 0.96", "Zn 65 (5 O) 2.62 13.1 -6.2 -6.5 -6.6 0.41", "In 9 (7 O, was 6 O) 2.65 202 103 102 107 0.47", "O 99 (In3GaZn) 2.75 1.03 -1.86 -1.77 -1.91 0.90", "In 11 (6 O) 2.83 -159 -177 -175 -189 0.34", "Ga 44 (5 O) 2.88 -25.4 -25.1 -25.4 -26.3 0.20", "In 18 (6 O) 2.92 -167 134 132 142 0.57", "O 158 (InGa2Zn) 3.04 -2.27 2.86 2.76 2.84 0.77", "O 74 (GaZn3) 3.16 1.91 -2.27 -2.19 -2.34 0.84", "O 145 (In3Ga) 3.18 -2.02 2.19 2.10 2.24 0.90", "O 77 (InGa2Zn) 3.28 -2.36 -2.20 -2.08 -2.33 0.15", "O 165 (InGa2Zn) 3.41 2.77 2.29 2.20 2.32 0.42", "Ga 30 (4 O) 3.44 -13.6 -13.8 -13.8 -14.5 0.52", "Zn 51 (5 O) 3.47 28.9 18.0 18.3 18.3 0.67", "O 110 (InGaZn2) 3.47 -2.56 -2.55 -2.42 -2.69 0.38", "O 120 (Zn4) 3.55 2.79 2.62 2.47 2.72 0.56", "O 80 (In2GaZn) 3.64 -3.05 -3.18 -2.95 -3.40 0.39", "O 139 (In3) 3.68 4.42 5.33 4.90 5.67 0.78", "Ga 25 (4 O) 3.83 -18.4 -16.7 -16.7 -17.4 0.78", "O 123 (In2Zn) 3.86 5.43 4.79 4.39 5.09 0.90"]}, "run_times": ["r²SCAN ground state, with core levels and field gradients, in VASP, 2 runs (168 to 169 atoms): 497 to 646 s each on 16 vCPUs (Intel Xeon).", "LAK ground state, with core levels and field gradients, in VASP (169 atoms): 913 s on 16 vCPUs (AMD EPYC).", "HSE06 ground state, with core levels and field gradients, in VASP (169 atoms): 4,334 s on 16 vCPUs (Intel Xeon)."]}